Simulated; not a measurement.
{"formula": "K2Ag2NpS4", "space_group": "C2/m", "property": "magnetic ordering temperature, exchange couplings and magnons", "method": {"name": "r²SCAN linear response, with a classical Monte Carlo", "program": "The DFT code and UppASD 6.0.2", "known_error": "Our tests had too few crystals with such spins to give its error."}, "notes": ["These values belong to the calculated collinear order, which may well not be the real one, and another order would have others.", "The spins are turned slightly, with all the electrons free to relax, and the energy is mapped on E = −Σ J e·e over pairs of unit vectors, so a positive J favours parallel spins.", "The response is on a k-mesh of 64 points, with 192 empty bands and a smearing of 0.05 eV.", "The Curie–Weiss temperature is much rougher than an ordering temperature, and can have the wrong sign where couplings compete.", "With the same couplings, quantum spins S would have mean-field and Curie–Weiss temperatures (S + 1)/S times as large as these classical ones.", "The remaining notes are on the crystal's structure and ground state.", "A partly filled 5f shell has several states in r²SCAN, and a calculation can end in one that is up to 0.1 eV per atom above the lowest, with another gap and another ranking of the magnetic orders.", "The ground state's moments on neptunium are the spins alone, without the orbital moments that spin–orbit coupling brings. The real moments on neptunium, and their order, may be quite different, or they may vanish.", "r²SCAN puts the filled 5f levels of neptunium too high and the empty ones too low, so the real gap may be much wider than r²SCAN's.", "r²SCAN can choose the wrong magnetic order, or give one to a crystal that really has none."], "caution": "Some of these results are doubtful; see the notes after them.", "values": {"neel_temperature_K": null}, "structure": {"cell": {"a": 14.94, "b": 4.103, "c": 7.67, "beta": 111.01}, "sites": [["K", "4i", 0.1361, 0, 0.5667], ["Ag", "4i", 0.3195, 0, 0.0189], ["Np", "2a", 0, 0, 0], ["S", "4i", 0.1926, 0, 0.1943], ["S", "4i", 0.4911, 0, 0.2364]], "relaxed_in": "r²SCAN", "starting_structure": "a calculated one from the Alexandria database"}, "ground_state": {"method": "r²SCAN", "program": "dft", "energy_above_hull_meV_per_atom": 0, "magnetic_order": "antiferromagnetic"}, "notes_on_the_results": {"notes": ["Because of the f moments of Np, none of the figures below is given as a value.", "In this calculation it is an insulator. Its spins are Np 2.99 μB, with what they induce around them. Spin–orbit coupling is left out, and the functional describes the f moments of Np badly, so what follows may be far from the truth.", "The chief couplings in meV, each with the first atom's number of such neighbours and how their spins lie: Np–Np +2.01 (2 at 4.10 Å, opposed), −0.13 (2 at 7.67 Å, opposed), +0.07 (4 at 7.75 Å, half opposed), −0.32 (2 at 8.21 Å, parallel).", "All of one atom's couplings add up to: Np −4.21 meV. In such a sum each counts as positive where it favours this order. The model fades them out between 7 and 14 Å, and each sum is of the faded ones, though the chief couplings are given whole. In the model, parallel spins lie 3.9 meV per spin below this order, with the structure held.", "Cooled in UppASD, the model ends in another collinear order, 4.1 meV per spin below this order. In that state the Np–Np pairs at 4.10 Å that are opposed in this order have a mean cosine of +1.00, and the Np–Np pairs at 7.75 Å that are opposed in this order have a mean cosine of +1.00.", "In a classical Monte Carlo (UppASD) the cooled state orders at 5.7 K, against 15 K in mean field. That state isn't the collinear order that was calculated. Couplings from small turns may not hold so far from the calculated order, so they suggest only that turning some spins would lower it. The Curie–Weiss temperature is +14 K for these classical spins.", "In our tests this response put near neighbours' couplings up to about 4 meV too far in favour of the order that it started from. With couplings as weak as these, that can decide whether the order is stable, and raise its temperature and its magnons' energies and speeds."]}, "run_times": {"this_property": ["r²SCAN single point (18 atoms, 36 k-points, spin-polarised, light settings): 43 s on 16 vCPUs (Intel Xeon).", "r²SCAN single point with exchange couplings (18 atoms, 64 k-points, spin-polarised): 9.0 min on 32 vCPUs (Intel Xeon).", "UppASD, classical Heisenberg Monte Carlo temperature scan with the model's ground state (2 spins and 48 couplings per cell, supercells of some thousands of spins): 36 s on 16 vCPUs (AMD EPYC).", "Together these used 5.1 vCPU-hours."]}}